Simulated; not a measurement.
{"formula": "ScMnZn11", "space_group": "C2/m", "property": "Bader charges", "method": {"name": "r²SCAN, with Bader's analysis of the density", "program": "our DFT code", "known_error": "In our tests on over 100 crystals, our DFT code's and VASP's mean charges of an element differed by 0.01 e in the median, and by about 0.3 e at most, in perchlorates, where our DFT code's match a calculation with all the electrons."}, "notes": ["Sites are numbered by element in the order of the structure's list, and are given only where an element's atoms differ by 0.05 e or more.", "A Bader charge is not an oxidation state: in a salt it's usually smaller, and in an alloy it also counts how the atoms share the space.", "Our own script averages the atoms' charges, and gives any maximum of the density on a bond between two like atoms of a non-metal or metalloid to those atoms.", "Electrons between the atoms, as in an electride, count as an atom's unless the density has a maximum there.", "The remaining notes are on the crystal's structure and ground state.", "r²SCAN can give a metal moments that are too large, or that the real one lacks, and can choose the wrong order."], "caution": "The crystal's structure or ground state is in some doubt; see the notes after the results.", "structure": {"cell": {"a": 5.09, "b": 12.307, "c": 6.63, "beta": 111.85}, "sites": [["Sc", "2a", 0, 0, 0], ["Mn", "2c", 0, 0, 0.5], ["Zn", "2d", 0, 0.5, 0.5], ["Zn", "4e", 0.25, 0.25, 0], ["Zn", "8j", 0.1087, 0.3924, 0.214], ["Zn", "8j", 0.1653, 0.1746, 0.3507]], "relaxed_in": "r²SCAN", "starting_structure": "a calculated one from the Alexandria database"}, "values": {"mean_charges_e": {"Sc": 1.54, "Mn": 0.28, "Zn": -0.16}, "charges_of_unlike_sites_e": {"Zn1": -0.22, "Zn2": -0.16, "Zn3": -0.21, "Zn4": -0.11}, "mean_basin_volumes_Å3": {"Sc": 12.7, "Mn": 13.1, "Zn": 15.2}}, "ground_state": {"method": "r²SCAN", "program": "our DFT code", "energy_above_hull_meV_per_atom": 24, "magnetic_order": "antiferromagnetic"}, "notes_on_the_results": {"notes": ["The remaining notes are on the crystal's structure and ground state.", "A non-collinear magnetic order, of which none was calculated, is likely to be lower."]}, "run_times": {"this_property": ["Our DFT code, r²SCAN single point with Bader charges (26 atoms, 280 k-points, spin-polarised): 3.0 min on 16 vCPUs (AMD EPYC)."]}}